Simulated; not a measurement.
{"subject": "Diffusion of O as an interstitial along the coincidence interface of Si-terminated CoSi2(111) with N-terminated wurtzite AlN(000-1)", "series": ["Interstitials diffusing along the coincidence interface of Si-terminated CoSi2(111) with N-terminated wurtzite AlN(000-1), in which the moving element changes", "Diffusion of O as an interstitial along interfaces of CoSi2 (fluorite), in which the liner or cap changes"], "method": "Plane-wave PAW r²SCAN, at a cutoff of 540 eV, with no spin–orbit coupling, zero-point energy, tunnelling or entropy. The periodic cell has 212 sites and one defect, 11.3 Å from its images. Its size is fixed, as are the atoms at its second interface, 12.4 Å away through the CoSi2 and 10.2 Å on the other side. The perfect crystal's cell has 96 sites, and meshes that are about as dense. A learned potential proposed the defect's forms and the hops between them, some of several atoms at once, from 4.5 Å into the CoSi2, where heights are negative, to 1.0 Å beyond the interface. The guest wasn't tried on the sites of the AlN or inside that, where it may lie lower. An optimiser of ours then relaxed on r²SCAN's forces the forms that might be lowest, and the forms and saddles of the lowest routes, aiming at 0.03 eV/Å, on 4 k-points and with a Gaussian smearing of 0.25 eV. Those runs had no spin. For some lesser hop it found only a path that stays under the route's top, and no saddle. Hops in which atoms pass from site to site in a ring round the cell, or that take an antisite about half its width from the rest of the defect, were left out. Each relaxed hop was traced from end to end, in steps that move no atom by more than about 1 Å, so a short one may have no points but its ends and its top. No frequencies were calculated. Each energy is a single point on 25 k-points, with a search for lower electronic states, extrapolated from a smearing of 0.15 eV. There the program solves a few k-points and interpolates to the rest, and the search's trials take a coarser mesh. The other methods are such single points on r²SCAN's deciding structures, on 25 k-points, scaled to their own volume of CoSi2: PBEsol (510 eV, lengths × 0.9993) and RPBE (510 eV, lengths × 1.0144). Lengths, charges and moments are r²SCAN's. A route is a chain of hops that carries O on without end, at least partly along the named direction, and its migration barrier is its highest point over that defect's lowest form. Each migration barrier counts from the lowest state in its own cell, so where the interface binds the mover it can have a higher one than the crystal and still carry more.", "known_errors": "In random cases without a gap, a second search, twice as hard and on another potential, changed the easiest direction's value by 0.03 eV on average (2% of the mean value), and by over 0.1 eV in 4 of 32, and the other direction's by 0.02 eV on average (1% of the mean value), and by over 0.1 eV in 3 of 32. In tests, mostly of metals' grain boundaries, a new search in a cell of about twice the area changed the easiest direction's value by 0.15 eV on average (8% of the mean value), and by over 0.1 eV in 7 of 12, and the other direction's by 0.13 eV on average (6% of the mean value), and by over 0.1 eV in 3 of 11. One ordered boundary or interface at 0 K isn't a real one, which is more disordered and has many routes. ", "lab_check": "This sort missed its lab check, of activation energies along wires' interfaces. Differences between liners or caps were off by 0.39 eV, or 128% of their measured size. Real liners and caps are often amorphous, and ours are crystals.", "clean_interface": {"method": "r²SCAN", "surface_cells_of_wire_and_partner": [9, 13], "angle_between_their_shortest_lattice_vectors_deg": 13.9, "wire_strain_percent": 0, "partner_principal_strains_percent": [0.7, 0.7], "wire_thickness_A": 12.4, "partner_thickness_A": 10.2, "wire_atoms_in_a_full_layer": 27, "wire_atoms_added_at_the_interface": 0, "wires_outer_layers": [{"atoms": 27, "spacing_from_the_partners_first_layer_A": 2.49}], "pairs_across_the_interface": {"Co-Al": {"shortest_A": 2.85, "within_2.96_A": {"pairs_per_nm2": 0.9, "mean_A": 2.85}}, "Co-N": {"shortest_A": 2.1, "within_2.36_A": {"pairs_per_nm2": 2.7, "mean_A": 2.16}}, "Si-Al": {"shortest_A": 2.71, "within_2.78_A": {"pairs_per_nm2": 5.4, "mean_A": 2.74}}, "Si-N": {"shortest_A": 1.81, "within_2.18_A": {"pairs_per_nm2": 9.1, "mean_A": 1.85}}}, "a_layer_of_the_wire": "It has 3 planes, over which its values are means. The outermost plane is 1.77 Å from the partner's first layer.", "work_of_separation_J_m2": 3.28, "work_of_adhesion_against_a_perfect_face_J_m2": 3.28, "work_of_parting_one_layer_within_the_wire_J_m2": 2.78, "found_by": "learned potentials' searches over translations and the number of the wire's formula units, with the lowest forms relaxed in r²SCAN. The orientation and termination were chosen, and the interface was kept sharp."}, "doubts": ["Some of these results are doubtful; see the notes after them."], "in_the_perfect_crystal": [{"defect": "O as an interstitial", "searched": {"PET-MAD": {"starts": 23, "forms": 3, "paths": 81}, "r²SCAN": {"forms": 1, "paths": 3, "further_tops_looked_at": 1}}, "forms": [{"form": "A", "O": {"neighbours_A": {"Si": [1.65, 1.65], "Co": [1.97, 1.98]}, "next_atom_beyond_those_A": 3.02, "Voronoi_volume_A3": 10.4, "Bader_charge_e": -1.7}, "over_the_lowest_form_eV": {"r²SCAN": 0.0}}], "main_hops": [{"hop": 1, "between_forms": ["A", "A"], "atoms_that_move_A": [["O", 1.88]], "O_at_the_top": {"neighbours_A": {"Si": [1.68, 2.01, 2.02], "Co": [1.84]}, "next_atom_beyond_those_A": 2.68, "Voronoi_volume_A3": 10.2, "Bader_charge_e": -1.59}, "top_over_its_two_ends_eV": {"r²SCAN": [1.15, 1.15]}, "top_over_the_lowest_form_eV": {"r²SCAN": 1.15}}], "lowest_route_in_any_direction": {"hops_in_a_repeat": 2, "repeat_A": 3.76, "highest_hop": 1, "migration_barrier_eV": {"r²SCAN": 1.15, "PBEsol": 0.89, "RPBE": 0.88}}}], "at_the_interface": [{"defect": "O as an interstitial", "searched": {"PET-MAD": {"starts": 224, "forms": 148, "paths": 1154}, "r²SCAN": {"forms": 57, "paths": 43, "further_tops_looked_at": 111}}, "forms": [{"form": "A", "O": {"height_A": -1.29, "neighbours_A": {"Si": [1.78, 1.79, 1.9]}, "next_atom_beyond_those_A": 2.46, "Voronoi_volume_A3": 11.3, "Bader_charge_e": -1.75, "moment_muB": 0.0}, "atoms_between_sites": ["Co", "O"], "host_atoms_well_off_their_sites": 1, "over_the_lowest_form_eV": {"r²SCAN": 0.0}}, {"form": "B", "O": {"height_A": -1.28, "neighbours_A": {"Si": [1.7, 1.71], "Co": [1.93]}, "next_atom_beyond_those_A": 2.62, "Voronoi_volume_A3": 10.7, "Bader_charge_e": -1.66, "moment_muB": 0.0}, "over_the_lowest_form_eV": {"r²SCAN": 0.01}}, {"form": "C", "O": {"height_A": -1.24, "neighbours_A": {"Si": [1.72, 1.74], "Co": [2.04]}, "next_atom_beyond_those_A": 2.65, "Voronoi_volume_A3": 11.0, "Bader_charge_e": -1.64, "moment_muB": 0.03}, "over_the_lowest_form_eV": {"r²SCAN": 0.07}}, {"form": "D", "O": {"height_A": -1.09, "neighbours_A": {"Si": [1.69, 1.77, 1.79]}, "next_atom_beyond_those_A": 2.56, "Voronoi_volume_A3": 10.9, "Bader_charge_e": -1.8}, "atoms_between_sites": ["Co", "Co", "Co", "O", "Si", "Si"], "host_atoms_well_off_their_sites": 4, "over_the_lowest_form_eV": {"r²SCAN": 0.31}}, {"form": "E", "O": {"height_A": -0.94, "neighbours_A": {"Si": [1.66, 1.7], "Co": [2.01]}, "next_atom_beyond_those_A": 2.49, "Voronoi_volume_A3": 10.9, "Bader_charge_e": -1.68, "moment_muB": 0.01}, "atoms_between_sites": ["Co", "Co", "Co", "O", "Si", "Si"], "host_atoms_well_off_their_sites": 5, "over_the_lowest_form_eV": {"r²SCAN": 0.67}}, {"form": "F", "O": {"height_A": -1.13, "neighbours_A": {"Si": [1.68, 1.79], "Co": [1.98, 1.99]}, "next_atom_beyond_those_A": 2.56, "Voronoi_volume_A3": 10.2, "Bader_charge_e": -1.59, "moment_muB": 0.01}, "over_the_lowest_form_eV": {"r²SCAN": 1.63}}, {"form": "G", "O": {"height_A": -1.27, "neighbours_A": {"Si": [1.68, 1.69], "Co": [1.96]}, "next_atom_beyond_those_A": 2.65, "Voronoi_volume_A3": 11.7, "Bader_charge_e": -1.62, "moment_muB": 0.01}, "atoms_between_sites": ["Co", "O", "Si"], "host_atoms_well_off_their_sites": 2, "over_the_lowest_form_eV": {"r²SCAN": 1.65}}, {"form": "H", "O": {"height_A": -1.19, "neighbours_A": {"Si": [1.67, 1.75], "Co": [2.0, 2.02]}, "next_atom_beyond_those_A": 2.63, "Voronoi_volume_A3": 10.5, "Bader_charge_e": -1.61, "moment_muB": 0.0}, "atoms_between_sites": ["Co", "Co", "O", "Si"], "host_atoms_well_off_their_sites": 2, "over_the_lowest_form_eV": {"r²SCAN": 1.73}}], "main_hops": [{"hop": 1, "between_forms": ["G", "C"], "atoms_that_move_A": [["O", 2.13], ["Co", 1.17], ["Si", 0.84]], "O_at_the_top": {"height_A": -1.18, "neighbours_A": {"Si": [1.73, 1.76]}, "next_atom_beyond_those_A": 2.14, "Voronoi_volume_A3": 11.3, "Bader_charge_e": -1.66, "moment_muB": -0.01}, "top_over_its_two_ends_eV": {"r²SCAN": [0.24, 1.82]}, "top_over_the_lowest_form_eV": {"r²SCAN": 1.89}}, {"hop": 2, "between_forms": ["D", "E"], "atoms_that_move_A": [["O", 2.75]], "O_at_the_top": {"height_A": -1.12, "neighbours_A": {"Si": [1.7, 1.73], "Co": [1.96]}, "next_atom_beyond_those_A": 2.46, "Voronoi_volume_A3": 10.4, "moment_muB": 0.05}, "top_over_its_two_ends_eV": {"r²SCAN": [1.59, 1.23]}, "top_over_the_lowest_form_eV": {"r²SCAN": 1.9}}, {"hop": 3, "between_forms": ["G", "F"], "atoms_that_move_A": [["Co", 1.56], ["Si", 1.16]], "Co_at_the_top": {"height_A": -2.06, "neighbours_A": {"Si": [2.18, 2.22, 2.25, 2.27, 2.27, 2.39], "O": [2.49]}, "next_atom_beyond_those_A": 2.93, "Voronoi_volume_A3": 12.0, "Bader_charge_e": -0.9, "moment_muB": -0.03}, "top_over_its_two_ends_eV": {"r²SCAN": [0.27, 0.29]}, "top_over_the_lowest_form_eV": {"r²SCAN": 1.92}}, {"hop": 4, "between_forms": ["H", "F"], "atoms_that_move_A": [["Si", 0.98], ["Co", 0.94]], "Si_at_the_top": {"height_A": -0.91, "neighbours_A": {"N": [2.12, 2.66], "Co": [2.17, 2.21, 2.34], "Si": [2.49, 2.5]}, "next_atom_beyond_those_A": 2.7, "Voronoi_volume_A3": 12.0, "Bader_charge_e": 0.92, "moment_muB": 0.0}, "top_over_its_two_ends_eV": {"r²SCAN": [0.2, 0.31]}, "top_over_the_lowest_form_eV": {"r²SCAN": 1.93}}], "lowest_route_along_[-101]": {"hops_in_a_repeat": 14, "repeat_A": {"[-101]": 5.64, "[1-21]": 9.76}, "highest_hop": 4, "migration_barrier_eV": {"r²SCAN": 1.93, "PBEsol": 1.92, "RPBE": 1.83}}, "lowest_route_along_[1-21]": {"hops_in_a_repeat": 14, "repeat_A": {"[-101]": 5.64, "[1-21]": 9.76}, "highest_hop": 4, "migration_barrier_eV": {"r²SCAN": 1.93, "PBEsol": 1.92, "RPBE": 1.83}}}], "result": {"in the perfect crystal": {"migration_barrier_eV": {"r²SCAN": 1.15, "PBEsol": 0.89, "RPBE": 0.88}}, "along [-101]": {"migration_barrier_eV": {"r²SCAN": 1.93, "PBEsol": 1.92, "RPBE": 1.83}}, "along [1-21]": {"migration_barrier_eV": {"r²SCAN": 1.93, "PBEsol": 1.92, "RPBE": 1.83}}, "segregation_energy_eV_negative_if_bound": {"r²SCAN": -2.16, "PBEsol": -1.98, "RPBE": -1.98}, "easiest_top_over_the_lowest_state_in_the_perfect_crystal_eV": {"r²SCAN": -0.23, "PBEsol": -0.06, "RPBE": -0.15}, "easiest_direction_less_the_perfect_crystal_eV": {"r²SCAN": 0.78, "PBEsol": 1.03, "RPBE": 0.95}, "agreement": "The methods agree on the sign. In r²SCAN, PBEsol and RPBE the migration barrier is higher along the interface. They span 0.25 eV, or 24% of the largest.", "with_the_segregation_energy_counted": {"about": "That difference plus the segregation energy is the change in the activation energy of the flux that this defect carries, while it's dilute and in equilibrium with the perfect crystal. A strongly bound one soon fills its sites, and then gains less. Another defect may carry more.", "easiest_direction_less_the_perfect_crystal_eV": {"r²SCAN": -1.38, "PBEsol": -0.95, "RPBE": -1.04}, "agreement": "The methods agree on the sign. In r²SCAN, PBEsol and RPBE that flux has a lower activation energy along the interface. They span 0.43 eV, or 31% of the largest."}, "log10_rates": {"about": "The common logarithm of (kT/h) exp(−E/kT), per second, with that migration barrier as E. The prefactor is assumed, and entropies and correlation are left out, so it may be off by a few powers of ten. It's for a defect that is already there.", "at_100_C": {"easiest direction": {"r²SCAN": -13.2, "PBEsol": -13.0, "RPBE": -11.8, "spread": 1.4}, "perfect crystal": {"r²SCAN": -2.6, "PBEsol": 0.9, "RPBE": 1.0, "spread": 3.6}}, "at_400_C": {"easiest direction": {"r²SCAN": -1.3, "PBEsol": -1.2, "RPBE": -0.6, "spread": 0.7}, "perfect crystal": {"r²SCAN": 4.5, "PBEsol": 6.5, "RPBE": 6.6, "spread": 2.1}}}}, "structures": {"of": "O as an interstitial, at the interface, relaxed in r²SCAN", "cell_A": [[11.2757, 0.0, 0.0], [-5.6379, 9.765, 0.0], [-1.1469, 0.1713, 22.6088]], "interface_at_z_A": 11.3, "symbols": "Si Si Si Si Si Si Si Si Si Co Co Co Co Co Co Co Co Co Si Si Si Si Si Si Si Si Si N N N N N N N N N N N N N Al Al Al Al Al Al Al Al Al Al Al Al Al Si Si Si Si Si Si Si Si Si Co Co Co Co Co Co Co Co Co Si Si Si Si Si Si Si Si Si Si Si Si Si Si Si Si Si Si Co Co Co Co Co Co Co Co Co Si Si Si Si Si Si Si Si Si Si Si Si Si Si Si Si Si Si Co Co Co Co Co Co Co Co Co Si Si Si Si Si Si Si Si Si N N N N N N N N N N N N N Al Al Al Al Al Al Al Al Al Al Al Al Al N N N N N N N N N N N N N Al Al Al Al Al Al Al Al Al Al Al Al Al N N N N N N N N N N N N N Al Al Al Al Al Al Al Al Al Al Al Al Al O", "lowest_form_A": [[-1.66, 1.29, 22.55], [-3.59, 4.56, 22.59], [-5.46, 7.83, 22.55], [2.06, 1.28, 22.57], [0.18, 4.5, 22.49], [-1.71, 7.85, 22.47], [5.85, 1.31, 22.58], [3.94, 4.51, 22.59], [2.11, 7.81, 22.47], [3.28, 9.76, 0.37], [6.97, 3.29, 0.58], [5.11, 6.55, 0.4], [1.34, 0.04, 0.41], [-0.55, 3.27, 0.43], [-2.42, 6.64, 0.38], [5.09, 0.06, 0.42], [3.14, 3.25, 0.44], [0.19, 6.72, 22.59], [8.86, 2.17, 1.31], [6.99, 5.48, 1.27], [5.12, 8.71, 1.32], [1.3, 2.18, 1.35], [-0.53, 5.49, 1.17], [-2.42, 8.76, 1.32], [5.07, 2.21, 1.34], [3.2, 5.46, 1.18], [1.36, 8.71, 1.2], [-2.8, 5.92, 19.61], [-0.65, 3.71, 19.62], [0.18, 6.71, 19.48], [1.49, 1.47, 19.69], [2.35, 4.53, 19.62], [3.19, 7.51, 19.62], [-2.01, 8.93, 19.64], [4.49, 2.23, 19.63], [5.42, 5.24, 19.62], [-5.02, 8.21, 19.68], [0.99, 9.7, 19.61], [7.56, 2.94, 19.61], [9.72, 0.72, 19.68], [-3.3, 7.63, 20.3], [-1.04, 5.48, 20.21], [-0.27, 8.39, 20.2], [1.12, 3.25, 20.29], [1.86, 6.28, 20.2], [2.72, 9.28, 20.29], [3.26, 0.92, 20.27], [4.09, 4.0, 20.19], [4.89, 6.96, 20.27], [0.18, 0.21, 20.4], [6.23, 1.71, 20.18], [7.14, 4.7, 20.18], [-1.97, 2.52, 20.27], [1.35, 0.03, 2.78], [-0.53, 3.25, 2.77], [-2.42, 6.57, 2.74], [5.08, 0.04, 2.77], [3.2, 3.25, 2.79], [1.35, 6.55, 2.7], [8.89, 0.01, 2.74], [6.96, 3.26, 2.84], [5.09, 6.54, 2.74], [5.12, 8.69, 3.56], [8.87, 2.15, 3.55], [6.96, 5.48, 3.53], [-2.43, 8.72, 3.59], [1.34, 2.17, 3.63], [-0.5, 5.46, 3.42], [1.34, 8.71, 3.44], [5.07, 2.17, 3.63], [3.18, 5.45, 3.45], [-0.53, 1.07, 4.38], [-2.4, 4.37, 4.12], [-4.29, 7.63, 4.37], [3.2, 1.08, 4.47], [1.34, 4.34, 4.32], [-0.53, 7.62, 4.25], [6.98, 1.08, 4.34], [5.07, 4.37, 4.28], [3.22, 7.62, 4.24], [-2.43, 8.7, 5.86], [1.34, 2.11, 5.93], [-0.51, 5.41, 5.69], [1.35, 8.72, 5.73], [5.07, 2.13, 5.9], [3.18, 5.43, 5.74], [5.15, 8.69, 5.84], [8.87, 2.08, 5.8], [6.94, 5.46, 5.77], [-4.27, 7.61, 6.81], [-0.56, 1.02, 6.75], [-2.41, 4.31, 6.35], [-0.49, 7.57, 6.54], [3.17, 1.01, 6.94], [1.33, 4.36, 6.72], [3.21, 7.62, 6.51], [7.02, 1.06, 6.78], [5.04, 4.39, 6.6], [-4.38, 9.75, 7.72], [-0.59, 3.24, 7.14], [-2.38, 6.42, 7.05], [-0.51, 9.73, 7.29], [3.2, 3.23, 7.31], [1.35, 6.54, 7.12], [3.24, 9.69, 7.36], [7.01, 3.29, 7.07], [5.05, 6.54, 7.16], [-1.06, 7.66, 8.71], [2.83, 0.78, 10.61], [1.71, 4.46, 9.01], [3.11, 7.42, 8.71], [7.03, 0.54, 9.02], [5.25, 3.75, 8.77], [-4.8, 7.56, 9.04], [-0.57, 1.24, 9.02], [-2.45, 4.29, 8.63], [-2.84, 6.42, 9.24], [-4.97, 9.6, 10.28], [-0.38, 3.62, 9.32], [2.41, 6.15, 10.34], [-1.1, 9.74, 9.44], [3.47, 2.51, 9.44], [4.88, 5.92, 9.32], [2.66, 8.92, 10.3], [7.21, 2.81, 9.24], [-3.04, 8.22, 10.48], [1.22, 2.52, 10.4], [-1.03, 5.52, 10.31], [0.4, 8.56, 10.54], [5.54, 1.83, 10.35], [3.72, 4.39, 10.53], [4.69, 7.73, 10.6], [9.13, 2.42, 10.27], [6.93, 4.96, 10.18], [-3.18, 7.82, 12.25], [-1.09, 5.49, 12.12], [-0.14, 8.5, 12.26], [1.08, 3.1, 12.16], [1.92, 6.23, 12.31], [2.75, 9.29, 12.3], [3.16, 0.96, 12.39], [4.04, 4.07, 12.27], [4.94, 7.14, 12.3], [0.2, 0.22, 12.3], [6.07, 1.78, 12.14], [7.05, 4.83, 12.05], [9.22, 2.46, 12.08], [-2.85, 6.01, 12.68], [-0.68, 3.68, 12.64], [0.23, 6.72, 12.8], [1.43, 1.42, 12.94], [2.27, 4.5, 12.81], [3.14, 7.55, 12.83], [-1.88, 9.02, 12.88], [4.41, 2.3, 12.85], [5.35, 5.35, 12.76], [-4.96, 8.31, 12.84], [1.08, 9.84, 12.82], [7.46, 3.02, 12.62], [9.74, 0.7, 12.73], [-2.86, 5.98, 14.59], [-0.69, 3.72, 14.57], [0.16, 6.74, 14.68], [1.47, 1.48, 14.79], [2.32, 4.46, 14.7], [3.21, 7.51, 14.72], [-1.96, 9.0, 14.73], [4.49, 2.26, 14.72], [5.37, 5.26, 14.65], [-4.99, 8.24, 14.73], [1.03, 9.79, 14.7], [7.52, 3.0, 14.56], [9.72, 0.75, 14.66], [-3.27, 7.72, 15.27], [-1.14, 5.46, 15.2], [-0.24, 8.5, 15.28], [1.02, 3.23, 15.29], [1.92, 6.24, 15.24], [2.78, 9.28, 15.26], [3.21, 0.98, 15.32], [4.06, 4.02, 15.27], [4.95, 7.02, 15.27], [0.16, 0.22, 15.31], [6.24, 1.77, 15.26], [7.11, 4.74, 15.21], [-2.0, 2.49, 15.2], [-3.29, 7.71, 17.16], [-1.13, 5.45, 17.08], [-0.26, 8.49, 17.14], [1.04, 3.23, 17.18], [1.92, 6.24, 17.12], [2.77, 9.26, 17.16], [3.21, 0.97, 17.2], [4.08, 4.0, 17.16], [4.95, 7.0, 17.17], [0.17, 0.22, 17.2], [6.24, 1.74, 17.16], [7.12, 4.72, 17.12], [-1.99, 2.48, 17.12], [-2.84, 5.96, 17.72], [-0.69, 3.72, 17.73], [0.17, 6.72, 17.64], [1.47, 1.47, 17.79], [2.34, 4.5, 17.73], [3.2, 7.51, 17.72], [-2.0, 8.96, 17.75], [4.5, 2.24, 17.74], [5.39, 5.25, 17.73], [-5.02, 8.23, 17.78], [1.03, 9.74, 17.73], [7.56, 2.97, 17.72], [9.72, 0.73, 17.77], [0.09, 6.89, 10.02]], "top_of_the_easiest_route_A": [[-1.66, 1.29, 22.55], [-3.59, 4.56, 22.59], [-5.46, 7.83, 22.55], [2.06, 1.28, 22.57], [0.18, 4.5, 22.49], [-1.71, 7.85, 22.47], [5.85, 1.31, 22.58], [3.94, 4.51, 22.59], [2.11, 7.81, 22.47], [3.28, 9.76, 0.37], [6.97, 3.29, 0.58], [5.11, 6.55, 0.4], [1.34, 0.04, 0.41], [-0.55, 3.27, 0.43], [-2.42, 6.64, 0.38], [5.09, 0.06, 0.42], [3.14, 3.25, 0.44], [0.19, 6.72, 22.59], [8.86, 2.17, 1.31], [6.99, 5.48, 1.27], [5.12, 8.71, 1.32], [1.3, 2.18, 1.35], [-0.53, 5.49, 1.17], [-2.42, 8.76, 1.32], [5.07, 2.21, 1.34], [3.2, 5.46, 1.18], [1.36, 8.71, 1.2], [-2.8, 5.92, 19.61], [-0.65, 3.71, 19.62], [0.18, 6.71, 19.48], [1.49, 1.47, 19.69], [2.35, 4.53, 19.62], [3.19, 7.51, 19.62], [-2.01, 8.93, 19.64], [4.49, 2.23, 19.63], [5.42, 5.24, 19.62], [-5.02, 8.21, 19.68], [0.99, 9.7, 19.61], [7.56, 2.94, 19.61], [9.72, 0.72, 19.68], [-3.3, 7.63, 20.3], [-1.04, 5.48, 20.21], [-0.27, 8.39, 20.2], [1.12, 3.25, 20.29], [1.86, 6.28, 20.2], [2.72, 9.28, 20.29], [3.26, 0.92, 20.27], [4.09, 4.0, 20.19], [4.89, 6.96, 20.27], [0.18, 0.21, 20.4], [6.23, 1.71, 20.18], [7.14, 4.7, 20.18], [-1.97, 2.52, 20.27], [1.33, 0.03, 2.79], [-0.56, 3.26, 2.78], [-2.43, 6.57, 2.75], [5.08, 0.05, 2.78], [3.2, 3.26, 2.8], [1.34, 6.56, 2.73], [8.85, 0.03, 2.75], [6.96, 3.27, 2.85], [5.09, 6.56, 2.75], [5.07, 8.73, 3.58], [8.85, 2.16, 3.6], [6.96, 5.48, 3.52], [-2.42, 8.73, 3.58], [1.31, 2.17, 3.62], [-0.53, 5.48, 3.43], [1.33, 8.72, 3.48], [5.07, 2.18, 3.64], [3.2, 5.47, 3.44], [-0.56, 1.1, 4.43], [-2.42, 4.38, 4.22], [-4.31, 7.65, 4.31], [3.19, 1.1, 4.46], [1.33, 4.37, 4.26], [-0.55, 7.64, 4.32], [6.96, 1.09, 4.41], [5.07, 4.38, 4.29], [3.19, 7.63, 4.32], [-2.41, 8.74, 5.89], [1.31, 2.14, 5.9], [-0.54, 5.48, 5.72], [1.29, 8.72, 5.82], [5.07, 2.14, 5.91], [3.19, 5.47, 5.72], [5.04, 8.76, 5.86], [8.84, 2.14, 5.87], [6.94, 5.51, 5.76], [-4.34, 7.7, 6.6], [-0.6, 1.1, 6.89], [-2.43, 4.41, 6.5], [-0.52, 7.59, 6.65], [3.17, 1.08, 6.84], [1.34, 4.4, 6.54], [3.14, 7.61, 6.62], [6.96, 1.07, 6.88], [5.07, 4.42, 6.62], [-4.32, 9.73, 7.63], [-0.55, 3.36, 7.15], [-2.47, 6.57, 7.15], [-0.65, 9.7, 7.58], [3.19, 3.28, 7.23], [1.32, 6.49, 7.36], [3.17, 9.64, 7.5], [6.98, 3.33, 7.1], [5.05, 6.59, 7.14], [-0.66, 7.31, 8.89], [3.14, 0.73, 10.51], [1.41, 4.3, 8.74], [3.2, 7.24, 8.9], [7.0, 0.53, 9.1], [5.15, 3.73, 8.79], [-4.45, 7.39, 8.86], [-0.75, 0.7, 9.07], [-2.42, 4.07, 8.78], [-2.56, 6.21, 9.35], [-4.76, 9.37, 10.21], [-0.53, 3.09, 9.35], [1.64, 6.02, 10.2], [-0.64, 9.31, 9.92], [3.31, 2.61, 9.41], [5.1, 5.9, 9.25], [3.19, 9.28, 10.08], [7.09, 2.75, 9.23], [-2.82, 8.1, 10.45], [1.46, 2.77, 10.5], [-0.72, 5.22, 10.28], [1.15, 8.17, 10.39], [5.45, 1.77, 10.36], [3.57, 4.62, 10.4], [4.99, 7.7, 10.5], [8.89, 2.03, 10.31], [6.99, 4.89, 10.19], [-3.1, 7.76, 12.22], [-1.03, 5.38, 12.1], [-0.07, 8.49, 12.1], [1.14, 3.12, 12.21], [1.93, 6.23, 12.26], [2.78, 9.24, 12.2], [3.22, 0.94, 12.34], [4.01, 4.13, 12.17], [4.98, 7.12, 12.22], [0.28, 0.15, 12.34], [6.06, 1.79, 12.14], [7.08, 4.79, 12.05], [9.2, 2.37, 12.09], [-2.78, 5.95, 12.63], [-0.68, 3.6, 12.66], [0.22, 6.71, 12.72], [1.49, 1.37, 12.91], [2.3, 4.52, 12.83], [3.2, 7.52, 12.78], [-1.81, 8.99, 12.82], [4.4, 2.34, 12.82], [5.37, 5.33, 12.7], [-4.89, 8.25, 12.84], [1.09, 9.82, 12.74], [7.47, 2.99, 12.64], [9.79, 0.63, 12.72], [-2.83, 5.95, 14.56], [-0.67, 3.67, 14.58], [0.17, 6.73, 14.63], [1.5, 1.46, 14.76], [2.33, 4.47, 14.7], [3.23, 7.49, 14.68], [-1.93, 8.98, 14.69], [4.5, 2.27, 14.69], [5.39, 5.25, 14.62], [-4.96, 8.2, 14.72], [1.06, 9.77, 14.64], [7.54, 2.98, 14.57], [9.75, 0.71, 14.64], [-3.23, 7.7, 15.25], [-1.11, 5.44, 15.18], [-0.21, 8.49, 15.25], [1.04, 3.21, 15.28], [1.92, 6.24, 15.22], [2.8, 9.25, 15.24], [3.24, 0.96, 15.3], [4.08, 4.01, 15.27], [4.97, 6.99, 15.26], [0.19, 0.19, 15.28], [6.25, 1.75, 15.23], [7.13, 4.73, 15.2], [-1.99, 2.45, 15.2], [-3.27, 7.7, 17.15], [-1.11, 5.44, 17.07], [-0.25, 8.48, 17.12], [1.06, 3.22, 17.17], [1.93, 6.24, 17.11], [2.78, 9.25, 17.14], [3.22, 0.95, 17.18], [4.09, 3.99, 17.16], [4.96, 6.98, 17.16], [0.18, 0.2, 17.18], [6.25, 1.72, 17.13], [7.13, 4.72, 17.11], [-1.98, 2.46, 17.12], [-2.82, 5.95, 17.71], [-0.68, 3.71, 17.73], [0.18, 6.71, 17.63], [1.48, 1.46, 17.78], [2.34, 4.5, 17.73], [3.21, 7.5, 17.72], [-1.98, 8.96, 17.74], [4.51, 2.23, 17.74], [5.4, 5.24, 17.73], [-5.01, 8.22, 17.77], [1.04, 9.72, 17.72], [7.57, 2.96, 17.71], [9.73, 0.71, 17.76], [0.35, 1.54, 10.2]]}, "notes_on_the_results": {"doubts": ["For O as an interstitial, at the interface: the host can rebuild around it into a structure that is 0.40 eV lower in r²SCAN, at the relaxations' settings. That was set aside, so its forms here are only metastable, and a route through rebuilt ones might have a lower top.", "For O as an interstitial, at the interface: its lowest form also has Co of the clean cell over 0.7 Å from any site, as when the guest pushes an atom aside or takes its place, or the other material flexes.", "For O as an interstitial, at the interface: the final single point at its lowest form is magnetic, which lowers it by 0.10 eV in r²SCAN, and it wasn't relaxed in that state."]}, "run_times": ["search for forms and paths on the learned potential PET-MAD, 4 runs (97 to 213 atoms): 44 to 16,021 s each on 16 vCPUs (AMD EPYC, AMD EPYC 9755, Intel Xeon, Intel Xeon Platinum 8259CL).", "r²SCAN relaxations of forms, paths and saddles in the DFT code, 108 runs (97 to 213 atoms): 295 to 10,612 s each on 8 vCPUs (AMD EPYC, AMD EPYC 9755, Intel Xeon, Intel Xeon 6975P-C).", "search for forms and paths on the learned potential PET-MAD, 34 runs (97 to 213 atoms): 4 to 7,435 s each on 8 vCPUs (AMD EPYC, AMD EPYC 9755, Intel Xeon).", "r²SCAN relaxations of forms, paths and saddles in the DFT code, 60 runs (213 atoms): 1 to 145 s each on one H100.", "force constants on the learned potential PET-MAD, from which DFT's optimiser starts, 32 runs (213 atoms): 69 to 147 s each on 8 vCPUs (AMD EPYC 9755).", "r²SCAN single point, with a search for lower electronic states, in the DFT code, 13 runs (212 to 213 atoms): 60 to 153 s each on one H100.", "PBEsol stresses of the perfect crystal, for its lattice, in the DFT code (3 atoms): 6 s on 16 vCPUs (AMD EPYC).", "PBEsol single point, with a search for lower electronic states, in the DFT code, 5 runs (212 to 213 atoms): 26 to 32 s each on one H100.", "RPBE stresses of the perfect crystal, for its lattice, in the DFT code (3 atoms): 6 s on 16 vCPUs (AMD EPYC).", "RPBE single point, with a search for lower electronic states, in the DFT code, 5 runs (212 to 213 atoms): 30 to 53 s each on one H100.", "r²SCAN relaxations of forms, paths and saddles in the DFT code (97 atoms): 1,607 s on 32 vCPUs (Intel Xeon).", "r²SCAN single point, with a search for lower electronic states, in the DFT code, 3 runs (96 to 97 atoms): 495 to 1,584 s each on 8 vCPUs (AMD EPYC, Intel Xeon).", "PBEsol single point, with a search for lower electronic states, in the DFT code, 3 runs (96 to 97 atoms): 276 to 330 s each on 8 vCPUs (AMD EPYC, Intel Xeon).", "RPBE single point, with a search for lower electronic states, in the DFT code, 3 runs (96 to 97 atoms): 205 to 306 s each on 8 vCPUs (AMD EPYC, Intel Xeon)."]}